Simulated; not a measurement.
{"material": "amorphous In₆₆Ga₂₃Sn₁₁ oxide", "family": "amorphous oxide semiconductors", "design": {"base": "In", "second": "Sn", "second_percent": 11, "third": "Ga", "third_percent": 23, "fourth": null, "fourth_percent": 0}, "nominal_atomic_percent": {"Ga": 9.0, "In": 25.83, "O": 60.86, "Sn": 4.31}, "method": "One cell of this glass, which learned potentials quenched from the melt and DFT then relaxed. One cell's values scatter about the glass's. Springs kept the hot anions from pairing. So fast a quench leaves more disorder than a real glass has, and the composition may really crystallise or unmix. VASP then calculated the cells in r²SCAN+rVV10 at one k-point, without spin. A cell counts as relaxed if no force is over 0.15 eV/Å. A learned potential proposes how the ions follow a strain or a field, and directions in which it slides are pinned. That can leave one cell's modulus a fifth too high. The moduli are Voigt's averages, an upper bound. Neighbours are counted within 1.32 times the cation's usual distance to its three nearest anions, and their means are over the cations. The mean bond length averages each kind of bond's median. The formation energy is from the elements' crystals and molecules, whose runs had their own cutoff and k-meshes, with no correction. The electrons' responses are plain r²SCAN's. The spectrum is of independent electrons on a finer mesh, with the empty bands raised by HSE06's shift. Tauc's line is fitted where α is 30,000 to 200,000 per cm, and no gap is given where it ends well below the cells' lowest transitions. The index is at 633 nm, from ε∞ in a finite field, with that spectrum's dispersion.", "check_against_measurements": {"summary": "Against measurements on dense films and bulk glasses of oxides and oxynitrides, this method's mean error, and its root-mean-square error in a change, were: density 1% low and 5% (45 cases); Young's modulus 18% low and 21% (29 cases); index 1% high and 3% (34 cases); dielectric constant κ 3% low and 37% (76 cases); Tauc gap 13% low and 23% (31 cases, and 1 with no value). Over amorphous materials of all sorts, they were 1% high and 2% for 50 bond lengths, and 1% high and 13% for 53 coordination numbers. No formation energy or thermal conductivity was compared.", "properties": {"density": {"bar": "met", "least_change_taken_as_resolved": "12%"}, "Young's modulus": {"bar": "missed, with an error in a change of 21% (23% among films), against a bar of 11% and 64% for predicting no change", "least_change_taken_as_resolved": "26%"}, "refractive index": {"bar": "missed, with an error in a change of 4.1% among films, against a bar of 3.5% and 19% for predicting no change", "least_change_taken_as_resolved": "7%"}, "dielectric constant κ": {"bar": "missed, with an error in a change of 37% (45% among films), against a bar of 15% and 90% for predicting no change", "least_change_taken_as_resolved": "57%"}, "mean bond length": {"bar": "missed, with an error in a change of 2.7% among films, against a bar of 2% and 22% for predicting no change", "least_change_taken_as_resolved": "4%"}, "mean coordination number": {"bar": "missed, with an error in a change of 13% (15% among films), against a bar of 10% and 69% for predicting no change", "least_change_taken_as_resolved": "17%"}}}, "atoms_in_the_cell": {"Ga": 9, "In": 25, "O": 59, "Sn": 4}, "density_g_per_cm3": 6.682, "youngs_modulus_gpa": 129.101, "mean_coordination": 5.553, "mean_bond_length_angstrom": 2.106, "formation_energy_ev_per_atom": -1.846, "bulk_modulus_gpa": 124.695, "shear_modulus_gpa": 48.628, "failures": [], "structure_from_the_learned_potential": {"cubic_cell_side_angstrom": 10.71, "positions_angstrom": {"Ga": [[3.237, 2.328, 10.476], [8.636, 9.514, 0.032], [0.068, 3.408, 3.0], [2.024, 2.64, 5.538], [0.599, 0.905, 0.803], [3.247, 4.598, 4.034], [8.27, 4.592, 3.979], [5.557, 4.385, 1.297], [9.78, 1.87, 5.537]], "In": [[3.486, 4.967, 8.939], [5.818, 0.033, 9.689], [8.133, 6.293, 8.578], [3.209, 6.946, 6.476], [9.92, 4.116, 0.099], [2.708, 9.834, 9.091], [5.991, 8.225, 7.3], [9.223, 10.033, 7.972], [0.427, 6.684, 3.507], [2.543, 5.537, 1.266], [10.074, 9.759, 2.973], [5.48, 7.5, 0.036], [8.397, 7.527, 5.099], [0.924, 1.885, 8.233], [7.51, 0.041, 5.293], [7.962, 1.823, 1.523], [8.331, 6.612, 1.548], [2.788, 8.742, 1.299], [3.98, 10.203, 5.821], [0.961, 9.258, 5.845], [5.701, 2.279, 3.968], [5.381, 7.066, 3.773], [0.417, 6.978, 9.52], [0.461, 5.377, 6.487], [4.615, 1.826, 7.53]], "O": [[8.464, 1.456, 6.864], [7.382, 6.295, 3.565], [9.313, 3.021, 4.134], [6.358, 0.528, 0.904], [2.743, 1.382, 6.694], [7.153, 6.586, 6.476], [6.219, 1.884, 8.755], [9.678, 5.703, 4.891], [9.404, 4.814, 2.305], [4.818, 6.382, 7.741], [4.509, 5.654, 5.074], [4.254, 5.149, 2.523], [2.281, 3.201, 9.161], [7.365, 8.655, 1.092], [4.73, 8.262, 5.497], [0.971, 5.268, 10.702], [3.614, 2.706, 4.121], [9.158, 6.045, 10.362], [9.956, 7.809, 2.103], [7.39, 4.407, 7.978], [1.105, 2.028, 3.968], [4.325, 9.301, 10.523], [7.993, 3.123, 10.637], [1.697, 8.451, 10.263], [5.047, 10.017, 7.797], [1.343, 10.321, 2.056], [2.191, 7.225, 2.495], [6.498, 5.868, 0.815], [10.181, 8.468, 4.619], [2.349, 1.858, 1.299], [6.828, 7.833, 9.17], [3.826, 0.954, 9.408], [1.459, 7.109, 5.394], [7.91, 9.147, 6.602], [0.331, 2.904, 6.441], [6.804, 3.862, 5.069], [9.99, 6.571, 7.709], [5.566, 0.975, 5.688], [4.474, 3.843, 7.332], [2.599, 9.012, 7.169], [4.536, 0.349, 3.092], [4.86, 8.308, 2.183], [3.729, 6.395, 10.498], [9.57, 0.269, 4.641], [6.589, 3.315, 2.367], [8.016, 0.075, 9.481], [0.229, 0.025, 7.143], [7.212, 0.847, 3.324], [6.985, 8.982, 4.019], [1.06, 0.51, 9.8], [1.922, 6.044, 7.987], [10.376, 2.439, 1.426], [9.455, 0.043, 1.221], [9.976, 2.978, 8.959], [4.375, 3.745, 0.041], [1.471, 4.693, 3.012], [9.664, 8.65, 9.501], [2.337, 10.234, 4.555], [2.192, 4.469, 5.588]], "Sn": [[5.933, 4.941, 6.559], [8.033, 2.58, 8.646], [6.15, 9.93, 2.398], [2.629, 0.96, 3.114]]}}, "structure_relaxed_by_dft": {"cubic_cell_side_angstrom": 10.691, "positions_angstrom": {"Ga": [[3.227, 2.32, 10.467], [8.619, 9.494, 0.023], [0.061, 3.398, 2.988], [2.02, 2.64, 5.527], [0.584, 0.886, 0.794], [3.25, 4.592, 4.034], [8.226, 4.564, 3.951], [5.582, 4.382, 1.302], [9.769, 1.855, 5.522]], "In": [[3.466, 4.967, 8.929], [5.809, 0.032, 9.67], [8.123, 6.3, 8.554], [3.199, 6.931, 6.474], [9.905, 4.112, 0.093], [2.687, 9.818, 9.083], [5.98, 8.219, 7.281], [9.207, 10.032, 7.947], [0.428, 6.651, 3.489], [2.562, 5.5, 1.264], [10.054, 9.729, 2.966], [5.473, 7.496, 0.019], [8.38, 7.5, 5.082], [0.929, 1.888, 8.208], [7.489, 0.037, 5.289], [7.969, 1.822, 1.531], [8.321, 6.602, 1.534], [2.785, 8.709, 1.305], [3.967, 10.181, 5.812], [0.952, 9.227, 5.836], [5.696, 2.28, 3.967], [5.358, 7.039, 3.759], [0.422, 6.967, 9.499], [0.451, 5.367, 6.468], [4.606, 1.821, 7.516]], "O": [[8.437, 1.45, 6.85], [7.356, 6.276, 3.541], [9.279, 2.998, 4.113], [6.356, 0.533, 0.901], [2.729, 1.375, 6.687], [7.133, 6.573, 6.465], [6.192, 1.896, 8.76], [9.651, 5.674, 4.872], [9.404, 4.811, 2.289], [4.814, 6.379, 7.752], [4.508, 5.638, 5.087], [4.283, 5.159, 2.533], [2.273, 3.199, 9.147], [7.348, 8.639, 1.092], [4.716, 8.246, 5.479], [0.98, 5.259, 0.0], [3.608, 2.697, 4.104], [9.156, 6.043, 10.329], [9.942, 7.791, 2.091], [7.387, 4.399, 7.967], [1.09, 2.015, 3.966], [4.32, 9.293, 10.5], [7.966, 3.127, 10.628], [1.68, 8.442, 10.26], [5.046, 10.018, 7.767], [1.337, 10.284, 2.056], [2.201, 7.19, 2.499], [6.506, 5.858, 0.77], [10.159, 8.441, 4.612], [2.329, 1.846, 1.305], [6.832, 7.858, 9.152], [3.812, 0.948, 9.392], [1.46, 7.09, 5.375], [7.901, 9.121, 6.59], [0.32, 2.92, 6.427], [6.779, 3.847, 5.075], [9.971, 6.585, 7.668], [5.549, 0.978, 5.677], [4.458, 3.837, 7.336], [2.587, 8.99, 7.167], [4.521, 0.348, 3.073], [4.849, 8.291, 2.173], [3.725, 6.392, 10.48], [9.546, 0.254, 4.624], [6.627, 3.339, 2.397], [8.012, 0.104, 9.463], [0.228, 0.048, 7.103], [7.197, 0.846, 3.322], [6.974, 8.963, 4.01], [1.051, 0.504, 9.768], [1.906, 6.04, 7.981], [10.348, 2.429, 1.414], [9.438, 0.042, 1.217], [9.958, 2.955, 8.951], [4.346, 3.746, 0.09], [1.488, 4.665, 3.005], [9.66, 8.645, 9.467], [2.325, 10.212, 4.55], [2.194, 4.471, 5.59]], "Sn": [[5.921, 4.929, 6.564], [8.012, 2.568, 8.644], [6.134, 9.913, 2.392], [2.614, 0.949, 3.11]]}}, "run_times": ["melt and quench on the learned potential PET-MAD-S 1.6 (with VASP's single points, to correct its pressure), 6 runs (97 to 100 atoms): 3,351 to 4,909 s each on 16 vCPUs (AMD EPYC, Intel Xeon).", "r²SCAN+rVV10 relaxation in VASP, 6 runs (97 to 100 atoms): 1,123 to 5,560 s each on 16 vCPUs (AMD EPYC, Intel Xeon).", "r²SCAN response to a field in VASP, 4 runs (97 to 100 atoms): 1,856 to 4,602 s each on 16 vCPUs (AMD EPYC).", "r²SCAN+rVV10 force constants in VASP, 4 runs (97 to 100 atoms): 1,403 to 2,305 s each on 16 vCPUs (AMD EPYC).", "r²SCAN+rVV10 elastic constants in VASP, 6 runs (97 to 100 atoms): 2,141 to 3,134 s each on 16 vCPUs (AMD EPYC).", "HSE06 levels in VASP, 4 runs (97 to 100 atoms): 255 to 427 s each on 16 vCPUs (AMD EPYC).", "r²SCAN optical spectrum in VASP, 4 runs (97 to 100 atoms): 1,357 to 2,412 s each on 16 vCPUs (AMD EPYC, Intel Xeon)."]}